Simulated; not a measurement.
{"formula": "NiSe2", "space_group": "P-3m1", "property": "Bader charges", "method": {"name": "r²SCAN+rVV10, with Bader's analysis of the density", "program": "our DFT code", "known_error": "In our tests on over 100 crystals, our DFT code's and VASP's mean charges of an element differed by 0.01 e in the median, and by about 0.3 e at most, in perchlorates, where our DFT code's match a calculation with all the electrons."}, "notes": ["A Bader charge is not an oxidation state: in a salt it's usually smaller, and in an alloy it also counts how the atoms share the space.", "Our own script averages the atoms' charges, and gives any maximum of the density on a bond between two like atoms of a non-metal or metalloid to those atoms.", "Electrons between the atoms, as in an electride, count as an atom's unless the density has a maximum there."], "caution": "The crystal's structure or ground state is in some doubt; see the notes after the results.", "structure": {"cell": {"a": 3.545, "c": 4.973}, "sites": [["Ni", "1a", 0, 0, 0], ["Se", "2d", "1/3", "2/3", 0.2454]], "relaxed_in": "r²SCAN+rVV10", "starting_structure": "a calculated one from the Alexandria database"}, "values": {"mean_charges_e": {"Ni": 0.48, "Se": -0.24}, "mean_basin_volumes_Å3": {"Ni": 10.4, "Se": 21.8}}, "ground_state": {"method": "r²SCAN+rVV10", "program": "our DFT code", "energy_above_hull_meV_per_atom": 5, "magnetic_order": "none"}, "notes_on_the_results": {"notes": ["The remaining notes are on the crystal's structure and ground state.", "The crystal's relaxation began in space group C2/m with 3 atoms in the primitive cell, and ended within 0.03 Å of the higher symmetry of space group P-3m1.", "The crystal lies 5 meV per atom above another structure of this formula, a measured one (COD 1537617) in space group Pa-3."]}, "run_times": {"this_property": ["Our DFT code, r²SCAN+rVV10 single point with Bader charges (3 atoms, 3,840 k-points): 18 s on 16 vCPUs (Intel Xeon)."]}}